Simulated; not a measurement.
{"formula": "Ge2AsTe6", "space_group": "C2/c", "property": "relaxed structure and formation energy", "method": {"name": "r²SCAN+rVV10", "program": "dft", "known_error": "On compounds with a large volume per atom in our tests, it missed measured formation enthalpies by 0.06 eV per atom and volumes by 1.7% on average. Its competing phases and elements may have used one too. Put on one zero, their energies agreed within 0.13 meV per atom in nine of ten, but about one magnetic run in fifty ended in another state."}, "notes": ["A learned potential took the relaxation's first steps, and DFT finished it. No distortion of lower symmetry was looked for, except any that an order of spins or orbitals brings, so the crystal may be unstable against one.", "The values with spin–orbit coupling rest on a further run, with no atom moved. All the others leave it out.", "The hull is built from a list of measured and predicted phases of these elements, in the same method. Most of those were relaxed by a learned potential and then loosely by DFT, which in a few left the potential's cell as it was.", "The states at the Fermi level are averaged over about 0.1 eV.", "A label such as Te1 counts that element's sites, in the structure's order.", "The formation energy is relative to diamond Ge, grey As and trigonal Te.", "Our list of phases has no other structure of this formula, so none was compared."], "values": {"formation_energy_eV_per_atom": 0.063, "energy_above_hull_meV_per_atom": 96, "cohesive_energy_eV_per_atom": 2.85, "band_gap_eV": 0.0, "states_at_fermi_level_per_eV_per_atom": 0.42, "unenhanced_sommerfeld_coefficient_mJ_per_K2_per_mol_of_atoms": 1.0, "density_g_per_cm3": 6.4, "volume_Å3_per_atom": 28.41, "magnetic_order": "none", "formation_energy_with_spin_orbit_eV_per_atom": 0.059, "band_gap_with_spin_orbit_eV": 0.0, "states_at_fermi_level_with_spin_orbit_per_eV_per_atom": 0.41, "dimensions_of_bonding": 3, "is_polar": false, "nearest_neighbours_Å": {"As–Te": 2.73, "Te–Te": 2.79, "Ge–Te": 2.82}, "neighbours": {"Ge": "6 Te at 2.82 to 2.94 Å [GeTe₆ octahedron, angles 77 to 96°]", "As": "6 Te (2 at 2.73, 2 at 2.89 and 2 at 3.16 Å)", "Te1": "1 Te at 2.79 Å and 2 Ge at 2.88 and 2.93 Å", "Te2": "1 As at 2.73 Å and 2 Ge at 2.82 Å", "Te3": "2 As at 2.89 and 3.16 Å and 2 Ge at 2.91 and 2.94 Å"}, "shortest_distances_of_other_pairs_Å": {"Ge–Ge": 3.99}, "lowest_mixture_of_other_formulas": [{"formula": "Te", "share_of_atoms": 0.5}, {"formula": "GeTe", "space_group": "R-3m", "share_of_atoms": 0.333, "formation_energy_eV_per_atom": -0.069, "structure_is_from": "Alexandria"}, {"formula": "GeAs2", "space_group": "Pbam", "share_of_atoms": 0.167, "formation_energy_eV_per_atom": -0.059, "structure_is_from": "the Materials Project"}], "energy_above_that_mixture_meV_per_atom": 96}, "structure": {"cell": {"a": 13.965, "b": 11.479, "c": 7.166, "beta": 117.08}, "sites": [["Ge", "8f", 0.2152, 0.0804, 0.4698], ["As", "4e", 0, 0.4194, 0.25], ["Te", "8f", 0.0732, 0.089, 0.0262], ["Te", "8f", 0.1303, 0.2791, 0.5737], ["Te", "8f", 0.1516, 0.3964, 0.081]], "relaxed_in": "r²SCAN+rVV10", "before_relaxation": {"source": "a calculated one from the Alexandria database", "space_group": "C2/c", "cell": {"a": 14.258, "b": 11.459, "c": 7.354, "beta": 118.73}, "sites": [["Ge", "8f", 0.2132, 0.0789, 0.4699], ["As", "4e", 0, 0.4253, 0.25], ["Te", "8f", 0.0702, 0.093, 0.0267], ["Te", "8f", 0.1374, 0.2803, 0.583], ["Te", "8f", 0.1426, 0.4002, 0.0712]]}}, "notes_on_the_results": {"notes": ["No moments survive from a start with parallel spins."]}, "run_times": {"relaxation_and_ground_state": ["The learned potential PET-MAD, first guess at the structure, which DFT may not use (18 atoms): 17 s on 4 vCPUs (AMD EPYC).", "r²SCAN+rVV10 single point, 3 runs (18 atoms): from 21 s (75 k-points, light settings) to 71 s (24 k-points, spin-polarised) on 4 vCPUs (Intel Xeon), summing to 2.0 min.", "r²SCAN+rVV10 single point (18 atoms, 180 k-points): 3 s on one H100 GPU.", "r²SCAN+rVV10 relaxation (18 atoms, 75 k-points, 8 steps): 75 s on 4 vCPUs (Intel Xeon 6975P-C).", "r²SCAN+rVV10 single point with band energies (18 atoms, 96 k-points, bands at 162 k-points): 4 s on one H100 GPU.", "r²SCAN+rVV10 single point with density of states (18 atoms, 36 k-points, 288-point k-mesh for the density of states): 21 s on 16 vCPUs (AMD EPYC).", "r²SCAN+rVV10+SOC single point with density of states (18 atoms, 36 k-points, 288-point k-mesh for the density of states): 77 s on 16 vCPUs (AMD EPYC).", "Together these used 40 vCPU-minutes and 7 s of an H100."]}}